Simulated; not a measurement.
{"formula": "NaBiPo2", "space_group": "R-3m", "property": "orbital make-up of the electronic states", "method": {"name": "r²SCAN+rVV10, with Löwdin's projections of the states", "program": "our DFT code", "known_error": "In our tests on 61 crystals, our DFT code and VASP agreed within 0.05 eV on a centre and 1 point on a share nine times in ten, but another choice of orbitals often changes a share by 10 to 60% of itself, and typically moves a centre by 0.1 eV, or by 0.3 for an early metal's d and 0.7 for a metal's p."}, "notes": ["Our DFT code projects the states on free atoms' orbitals, made orthogonal by Löwdin's method, and our own script averages over energy, so counts and shares are approximate.", "A shell's centre is the mean energy of the middle 80% of its filled states, over all its element's atoms, and its marks are the means around their 10% and 90% points. Its count includes its share of the bonds, so a formally empty shell has one too.", "Energies are from the valence-band top, and states are counted down to −17 eV. A shell may have gaps between its marks, so its centre is a mean and needn't be a level. Weight in a distant band can pull a mark far out, and the centre too.", "The shares of the highest filled and the lowest empty state are means over any states that are degenerate with them. Those within 0.3 eV can differ, since a flatter band nearby can outweigh that state.", "The rest of the states lies in shells that aren't named, such as most elements' outer s, or in no orbital, as between the atoms. Most metals' empty p shells aren't projected on, so their neighbours' counts and shares take in part of that weight.", "These states are calculated without spin–orbit coupling, which would split Bi 6p and Po 6p, and could mix or swap the make-up of the band edges.", "The remaining notes are on the crystal's structure and ground state.", "Nearly all the compounds of Po from which the hull is built are copies of like elements' compounds, so a missing competing phase is likelier than usual.", "Without spin–orbit coupling, the gap in r²SCAN+rVV10 of a compound of Pb, Bi or Po can be far wider than the real one, as it is in PbTe and Bi₂Te₃.", "With spin–orbit coupling a gap in r²SCAN+rVV10 is usually too narrow, so it needn't be nearer the real one than the gap without."], "structure": {"cell": {"a": 4.563, "c": 23.024}, "sites": [["Na", "3a", 0, 0, 0], ["Bi", "3b", 0, 0, 0.5], ["Po", "6c", 0, 0, 0.2472]], "relaxed_in": "r²SCAN+rVV10", "starting_structure": "a guess, made by putting other elements into another crystal's structure, with its cell estimated from like compounds, by learned potentials and a fit to DFT's volumes"}, "values": {"filled_shells": {"Bi 6s": {"electrons_per_atom": 2.0, "centre_eV": -10.37, "lower_mark_eV": -12.9, "upper_mark_eV": -4.7}, "Bi 6p": {"electrons_per_atom": 2.6, "centre_eV": -2.88, "lower_mark_eV": -7.5, "upper_mark_eV": -1.5}, "Po 6p": {"electrons_per_atom": 4.6, "centre_eV": -1.6, "lower_mark_eV": -3.6, "upper_mark_eV": -0.3}}, "shares_within_0.3_eV_of_the_valence_band_top_percent": {"Po 6p": 91, "Bi 6s": 7, "Bi 6p": 1, "the rest": 2}, "shares_within_0.3_eV_of_the_conduction_band_bottom_percent": {"Bi 6p": 59, "Po 6p": 15, "the rest": 26}, "shares_of_the_highest_filled_state_percent": {"Po 6p": 91, "Bi 6s": 8, "the rest": 1}, "shares_of_the_lowest_empty_state_percent": {"Bi 6p": 66, "Po 6p": 3, "the rest": 31}}, "ground_state": {"method": "r²SCAN+rVV10", "program": "our DFT code", "energy_above_hull_meV_per_atom": 0, "magnetic_order": "none"}, "notes_on_the_results": {"notes": ["The remaining notes are on the crystal's structure and ground state.", "Spin–orbit coupling takes the ground state's density of states at the Fermi level from 0.00 to 0.06 per eV per atom."]}, "run_times": {"this_property": ["Our DFT code, r²SCAN+rVV10 single point with density of states (4 atoms, 8×8×8 k-mesh, 14×14×14 k-mesh for the density of states): 19 s on 16 vCPUs (Intel Xeon)."]}}